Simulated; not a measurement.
{"formula": "NaLiCdBr4", "space_group": "Imma", "property": "band gap", "method": {"name": "HSE06, without phonons or spin–orbit coupling, but for the values that name the coupling", "program": "dft"}, "structure": {"cell": {"a": 8.073, "b": 8.211, "c": 11.433}, "sites": [["Na", "4c", 0.25, 0.25, 0.25], ["Li", "4e", 0, 0.25, 0.6402], ["Cd", "4a", 0, 0, 0], ["Br", "8h", 0, 0.0029, 0.2382], ["Br", "8i", 0.2413, 0.25, 0.9965]], "relaxed_in": "r²SCAN+rVV10", "starting_structure": "a calculated one from the Alexandria database"}, "values": {"band_gap_eV": 4.11, "gap_type": "direct", "valence_top_at": "Γ", "conduction_bottom_at": "Γ", "least_direct_gap_eV": 4.11, "band_gap_with_spin_orbit_eV": 4.01}, "ground_state": {"method": "r²SCAN+rVV10", "program": "dft", "energy_above_hull_meV_per_atom": 22, "band_gap_eV": 3.47, "magnetic_order": "none"}, "notes_on_the_results": {"notes": ["The gap with spin–orbit coupling is HSE06's, less the 0.10 eV that the coupling takes from the gap in r²SCAN on this structure."], "on_the_method": {"known_error": "In our tests on ten ionic halides to which it gave 4 to 6 eV, HSE06 was 1.1 to 2.6 eV narrower than the measured band gap."}}, "run_times": {"this_property": ["HSE06 single point with band energies (14 atoms, 16 k-points, bands at 4 k-points): 26 s on 16 vCPUs (Intel Xeon).", "r²SCAN single point, 2 runs (14 atoms): 15 s (3×3×3 k-mesh) and 28 s (5×5×5 k-mesh) on 4 vCPUs (Intel Xeon).", "r²SCAN single point with band energies (14 atoms, 3×3×3 k-mesh, bands at 55 k-points): 16 s on 16 vCPUs (Intel Xeon).", "r²SCAN single point with band energies (14 atoms, 3×3×3 k-mesh, bands at 11 k-points): 19 s on 4 vCPUs (Intel Xeon).", "r²SCAN+SOC single point with band energies (14 atoms, 3×3×3 k-mesh, with a search for the band edges over many further k-points): 16 s on 16 vCPUs (Intel Xeon).", "Together these used 20 vCPU-minutes.", "Of these, the runs added for a study of the band edges with spin–orbit coupling (methods run: r²SCAN, r²SCAN+SOC) used 13 vCPU-minutes.", "A calculation may also rest on runs that weren't added for it."]}}